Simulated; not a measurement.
{"formula": "Zn2In", "space_group": "P6_3/mmc", "property": "electric field gradients and quadrupole couplings", "method": {"name": "r²SCAN", "program": "dft", "known_error": "In our tests on 74 crystals, 83 quadrupole couplings of various elements lay typically 10% from the measured ones, and within 25% four times in five, though small ones can be far off."}, "notes": ["The gradients are for atoms at rest. Vzz is the tensor's principal value of largest size. A coupling is the size of eQVzz/h, for the isotope's tabulated quadrupole moment Q (Stone, IAEA, INDC(NDS)-0833, 2021). A site's number counts its element's sites in the structure's order.", "Spin–orbit coupling is left out, which can move the gradients at and beside In. In our tests it moved some heavy elements' by next to nothing, and Bi's in Bi₂Se₃ by over half."], "caution": "Some of these results are doubtful; see the notes after them.", "structure": {"cell": {"a": 5.038, "c": 10.07}, "sites": [["Zn", "2a", 0, 0, 0], ["Zn", "6h", 0.1671, 0.3342, 0.25], ["In", "4f", "1/3", "2/3", 0.579]], "relaxed_in": "r²SCAN", "starting_structure": "a calculated one from the Alexandria database"}, "values": {"sites": {"Zn1": {"Vzz_1e21_V_per_m2": -0.68, "asymmetry": 0.0, "isotope": "67Zn", "quadrupole_coupling_size_MHz": 2.01, "highest_NQR_line_MHz": 0.604}, "Zn2": {"Vzz_1e21_V_per_m2": -5.53, "asymmetry": 0.91, "isotope": "67Zn", "quadrupole_coupling_size_MHz": 16.3, "highest_NQR_line_MHz": 4.38}, "In": {"Vzz_1e21_V_per_m2": 6.95, "asymmetry": 0.0, "Vzz_axis": "along c", "isotope": "115In", "quadrupole_coupling_size_MHz": 130, "highest_NQR_line_MHz": 21.6}}}, "ground_state": {"method": "r²SCAN", "program": "dft", "energy_above_hull_meV_per_atom": 76, "magnetic_order": "none"}, "notes_on_the_results": {"notes": ["By Löwdin's projections, In's p orbital along the axis of Vzz holds 0.77 electrons, and the two across it 0.93 each on average. These counts move charge from anions to cations, so they compare only between sites with like neighbours, and to about 0.03 electron. In our tests an imbalance of under 0.2 electron followed the gradient poorly.", "At Zn1 and Zn2, a coarser mesh of k-points may change the gradient by up to a quarter, or by 0.04 × 10²¹ V/m² where it is small.", "Where the asymmetry is near 1, Vzz's sign and axis say little."]}, "run_times": {"this_property": ["r²SCAN single point with electric field gradients (12 atoms, 1,183 k-points): 11 s on 16 vCPUs (AMD EPYC).", "r²SCAN single point with electric field gradients (12 atoms, 500 k-points): 17 s on 4 vCPUs (AMD EPYC).", "r²SCAN single point (12 atoms, 500 k-points): 22 s on 4 vCPUs (AMD EPYC).", "Together these used 5.5 vCPU-minutes."]}}